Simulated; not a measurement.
{"material": "amorphous SiO₂/largely crystalline HfO₂ with an oxide layer of 50% Bi and 50% Sn, at 3.6×10¹⁴ cations/cm²", "family": "thinner and thicker dipole layers between amorphous silica and largely crystalline hafnia", "design": {"dopant": "Bi", "codopant": "Sn", "share": 50, "cations": 4}, "added_cations_1e14_per_cm2": {"Bi": 1.81, "Sn": 1.81}, "method": "Learned potentials made this structure. NEP89 quenched the two films, and PET-MAD relaxed them, and then, with every mass set to 25 u, melted the middle of the stack at 5000 K, held it at 3200 K for 4.5 ps, cooled it to 1400 K in 9 ps and then to 100 K, and relaxed it. r²SCAN at 500 eV (PAW, Γ point, dipole correction) then relaxed it for up to 12 steps, towards 0.12 eV/Å. Atoms tagged 0 stayed where the potentials put them, and those tagged 2 moved as one body. The undoped stacks' and crystalline oxides' values were calculated beforehand in the DFT code, with the same PAW files. A threshold shift is the vacuum step of a blank, which is the same stack with a layer of HfO₂, less this stack's. The blank's layer has as many cations as this one. What HSE06 adds to the blank is taken from a blank with eight. No cell was tested for whether bonds still join the silica to the hafnia.", "check_against_measurements": "At this dose the method failed its check. With La, Al and Y, mean shifts from the blank were 0.165 V off, where predicting no shift gives 0.166, though the three came out in the measured order. From the stack with no layer, which wasn't the check's zero, they were 0.05 V off. The measured values were interpolated or scaled from other doses, and the other elements and quantities are unchecked at this one. No measured shift was compared for Bi. No measured shift was compared for Sn.", "limits": "There is no silicon channel, gate metal or fixed charge, and the layer was put at the interface by hand. The potentials have no explicit long-range electrostatics. PET-MAD's energies favour large dipoles more than r²SCAN's do, so it probably exaggerates differences between layers. The slab's free faces can set its gap. The melt's height is fixed by an assumed volume for each oxide, which the added thickness mostly repeats.", "note": "This is one small glass. Its step scatters from glass to glass by 0.6 to 1.2 V, depending on the layer, so only the mean of many is a prediction. A state's shares are as the DFT code divides it among the atoms, and another division would give other shares.", "zero_of_the_shifts": "The blank only adds HfO₂ to HfO₂, which should shift nothing, yet its vacuum step lies 0.21 ± 0.05 V from that of the stack with no layer, for an unknown cause. So the zero of these shifts is unsure by about that much, and those from the blank were mostly more negative than the measured ones. This layer's mean shift is negative from the blank and positive from the stack with no layer, so the calculation doesn't show which way it moves a threshold.", "threshold_shift_of_all_cells_V": {"mean": -0.192, "standard_error": 0.061, "cells": 123, "mean_from_the_stack_with_no_layer": 0.01}, "r2SCAN": {"vacuum_step_hafnia_less_silica_eV": -1.438, "slab_gap_eV": 2.548, "highest_filled_state_shares": {"O": 0.94, "Si": 0.0, "Hf": 0.06, "Bi": 0.0, "Sn": 0.0}, "lowest_empty_state_shares": {"O": 0.55, "Si": 0.03, "Hf": 0.02, "Bi": 0.03, "Sn": 0.37}, "threshold_shift_V": -0.222, "largest_force_left_eV_per_angstrom": 0.119, "dopants": {"Bi": {"effective_coordination_number": 3.65, "oxygen_bond_angstrom": 2.222, "share_of_its_oxygens_on_Si": 0.44, "share_of_its_oxygens_on_Hf": 0.67}, "Sn": {"effective_coordination_number": 4.41, "oxygen_bond_angstrom": 2.005, "share_of_its_oxygens_on_Si": 0.33, "share_of_its_oxygens_on_Hf": 0.67}}, "Si_O_Si_bridges": 43, "oxygens_on_one_Si": 10, "O_O_bonds": 0}, "structure_from_the_learned_potentials": {"cell_angstrom": [10.5, 10.5, 28.0], "elements": "O Si O O O O Si O O O Si O O O Si O O Si O Si O Si O O O Si O Si Si O Si Si O O O O Si O O O O O Si O O O O O Si Si Si Si O O O O O O O O Si O O Si Si Si O O Si O Si O O Hf O Hf Hf Hf Hf O Hf O Hf Hf O O Hf O Hf O Hf O Hf O O Hf O O O Hf O Hf O O O O O O O O O O Hf O O O O O O O O O O O Hf Hf Hf O Hf O O Hf O O O O Hf O Hf O Hf O O O O O O Bi O Sn Bi O O Sn O", "tags": "01010000100110100100010101110100001000111101111011010101101111101001001111221122122112121211222211111221222112212122211112221221111212111222212111111111111", "positions_angstrom": [[2.121, 7.28, 5.203], [6.499, 9.325, 9.759], [10.264, 1.556, 7.938], [2.534, 4.593, 16.728], [2.691, 8.242, 7.692], [8.355, 8.876, 6.757], [4.831, 10.38, 6.086], [0.05, 10.174, 5.977], [5.905, 1.184, 11.988], [6.27, 8.581, 8.325], [0.687, 0.964, 6.714], [1.178, 0.511, 11.523], [1.425, 2.524, 9.894], [10.127, 7.461, 5.574], [0.909, 9.716, 12.44], [0.096, 8.623, 7.99], [5.405, 4.219, 6.353], [5.944, 4.82, 9.896], [1.073, 3.748, 7.543], [0.381, 2.865, 8.697], [3.674, 9.359, 5.508], [8.612, 3.83, 10.402], [3.021, 3.514, 5.68], [8.607, 6.941, 12.305], [0.8, 4.905, 5.219], [4.817, 7.257, 11.31], [5.654, 5.863, 11.133], [2.255, 3.467, 15.541], [0.868, 6.426, 5.786], [5.588, 3.219, 10.245], [1.425, 3.586, 5.967], [3.498, 0.993, 8.309], [4.831, 1.484, 5.612], [4.603, 10.494, 7.679], [6.443, 0.46, 9.622], [6.742, 6.724, 6.595], [9.913, 8.779, 6.527], [4.023, 2.496, 7.911], [3.034, 2.261, 12.076], [1.508, 5.885, 12.114], [0.819, 2.399, 18.994], [9.155, 4.418, 11.79], [6.857, 8.356, 6.839], [3.427, 6.878, 10.622], [1.37, 9.9, 13.971], [9.754, 3.786, 9.323], [7.54, 4.832, 9.732], [1.055, 6.288, 7.405], [1.932, 7.101, 11.154], [8.893, 5.474, 12.975], [1.317, 7.613, 8.295], [8.456, 8.545, 12.082], [0.813, 2.128, 5.564], [1.916, 6.872, 14.568], [2.126, 0.716, 7.457], [7.698, 7.817, 18.47], [2.061, 4.285, 14.151], [6.137, 9.443, 5.843], [7.975, 2.351, 10.649], [1.074, 7.16, 9.81], [2.242, 1.538, 10.883], [10.207, 5.453, 13.925], [1.84, 8.518, 11.886], [5.452, 5.758, 6.966], [6.451, 1.79, 10.594], [3.242, 7.932, 6.175], [4.287, 6.706, 6.359], [3.312, 0.778, 9.889], [4.372, 2.923, 6.368], [5.309, 5.519, 8.573], [1.308, 5.657, 13.713], [7.647, 4.968, 13.885], [5.527, 2.224, 17.606], [7.952, 8.225, 15.425], [2.446, 3.728, 20.776], [4.197, 5.142, 21.262], [8.994, 6.264, 18.12], [9.493, 3.191, 18.778], [4.196, 10.389, 21.275], [5.951, 6.254, 20.982], [6.001, 8.976, 18.646], [9.445, 3.724, 20.78], [0.696, 5.139, 21.262], [2.633, 8.959, 18.58], [9.474, 1.289, 17.786], [2.446, 1.002, 20.979], [9.435, 9.418, 18.398], [4.195, 9.015, 22.747], [1.044, 1.089, 17.419], [7.693, 3.766, 22.735], [4.216, 1.078, 16.641], [6.095, 4.836, 16.833], [9.447, 2.473, 22.364], [2.446, 8.976, 20.792], [4.193, 3.77, 22.733], [0.698, 10.387, 21.275], [1.048, 2.488, 15.956], [7.554, 2.399, 15.742], [0.514, 4.924, 19.093], [1.038, 8.586, 15.42], [8.228, 6.435, 16.238], [7.698, 5.14, 21.265], [0.696, 6.574, 22.793], [7.616, 10.31, 19.142], [4.197, 1.331, 22.792], [5.944, 3.729, 20.778], [5.944, 8.977, 20.792], [0.215, 9.825, 16.748], [7.585, 2.542, 18.828], [0.697, 1.33, 22.794], [0.699, 3.768, 22.733], [5.773, 10.292, 17.084], [2.447, 7.721, 22.371], [7.743, 5.039, 19.196], [7.702, 6.573, 22.796], [9.446, 0.996, 20.984], [5.949, 1.002, 20.982], [8.208, 9.721, 16.639], [9.272, 4.351, 17.13], [5.849, 8.121, 15.356], [0.874, 10.11, 19.125], [9.448, 6.252, 20.978], [9.445, 8.973, 20.791], [4.197, 6.575, 22.791], [6.003, 3.894, 18.606], [7.695, 10.387, 21.278], [5.947, 2.478, 22.363], [9.786, 8.108, 14.762], [2.281, 3.84, 18.675], [3.597, 2.544, 15.289], [2.931, 2.093, 17.861], [2.448, 2.478, 22.361], [4.204, 10.066, 19.192], [2.445, 6.254, 20.977], [10.336, 7.657, 18.246], [4.149, 4.689, 19.092], [7.403, 1.16, 17.302], [7.697, 1.328, 22.797], [9.448, 7.72, 22.371], [0.697, 9.015, 22.747], [5.948, 7.723, 22.373], [4.462, 7.673, 18.236], [7.692, 9.014, 22.749], [7.839, 8.912, 10.622], [4.634, 7.653, 12.879], [5.341, 8.666, 10.692], [4.726, 0.442, 14.392], [4.717, 2.424, 13.248], [2.246, 7.703, 16.994], [5.433, 9.208, 13.766], [3.952, 6.545, 16.435], [7.438, 9.013, 13.349], [2.706, 10.249, 16.946], [7.744, 4.386, 15.776], [9.843, 9.333, 12.224]]}, "structure_after_r2SCAN": {"cell_angstrom": [10.5, 10.5, 28.0], "elements": "O Si O O O O Si O O O Si O O O Si O O Si O Si O Si O O O Si O Si Si O Si Si O O O O Si O O O O O Si O O O O O Si Si Si Si O O O O O O O O Si O O Si Si Si O O Si O Si O O Hf O Hf Hf Hf Hf O Hf O Hf Hf O O Hf O Hf O Hf O Hf O O Hf O O O Hf O Hf O O O O O O O O O O Hf O O O O O O O O O O O Hf Hf Hf O Hf O O Hf O O O O Hf O Hf O Hf O O O O O O Bi O Sn Bi O O Sn O", "tags": "01010000100110100100010101110100001000111101111011010101101111101001001111221122122112121211222211111221222112212122211112221221111212111222212111111111111", "positions_angstrom": [[2.121, 7.28, 5.203], [6.426, 9.383, 9.742], [10.264, 1.556, 7.938], [2.312, 4.866, 16.696], [2.691, 8.242, 7.692], [8.355, 8.876, 6.757], [4.831, 10.38, 6.086], [0.05, 10.174, 5.977], [5.866, 1.25, 12.054], [6.27, 8.581, 8.325], [0.687, 0.964, 6.714], [1.111, 0.628, 11.466], [1.498, 2.577, 9.825], [10.127, 7.461, 5.574], [0.835, 9.856, 12.408], [0.096, 8.623, 7.99], [5.405, 4.219, 6.353], [5.935, 4.858, 9.914], [1.073, 3.748, 7.543], [0.381, 2.865, 8.697], [3.674, 9.359, 5.508], [8.578, 3.858, 10.455], [3.021, 3.514, 5.68], [8.54, 7.095, 12.281], [0.8, 4.905, 5.219], [4.779, 7.312, 11.319], [5.652, 5.941, 11.117], [2.06, 3.723, 15.513], [0.868, 6.426, 5.786], [5.551, 3.273, 10.304], [1.425, 3.586, 5.967], [3.498, 0.993, 8.309], [4.831, 1.484, 5.612], [4.603, 10.494, 7.679], [6.346, 0.524, 9.647], [6.742, 6.724, 6.595], [9.913, 8.779, 6.527], [4.023, 2.496, 7.911], [3.012, 2.32, 12.055], [1.278, 6.099, 12.163], [0.497, 2.789, 18.969], [8.993, 4.517, 11.861], [6.857, 8.356, 6.839], [3.36, 6.869, 10.74], [1.252, 10.084, 13.945], [9.777, 3.747, 9.421], [7.526, 4.831, 9.71], [1.055, 6.288, 7.405], [1.862, 7.225, 11.189], [8.746, 5.645, 12.99], [1.317, 7.613, 8.295], [8.378, 8.692, 12.079], [0.813, 2.128, 5.564], [1.689, 7.133, 14.615], [2.126, 0.716, 7.457], [7.476, 8.192, 18.525], [1.926, 4.544, 14.128], [6.137, 9.443, 5.843], [7.928, 2.383, 10.692], [1.065, 7.22, 9.811], [2.246, 1.591, 10.857], [10.023, 5.63, 13.993], [1.801, 8.678, 11.855], [5.452, 5.758, 6.966], [6.4, 1.837, 10.641], [3.242, 7.932, 6.175], [4.287, 6.706, 6.359], [3.313, 0.781, 9.893], [4.372, 2.923, 6.368], [5.309, 5.519, 8.573], [1.112, 5.901, 13.76], [7.45, 5.28, 13.897], [5.207, 2.576, 17.636], [7.75, 8.538, 15.425], [2.124, 4.154, 20.745], [3.874, 5.568, 21.231], [8.799, 6.608, 18.175], [9.162, 3.54, 18.778], [3.874, 10.816, 21.244], [5.629, 6.68, 20.95], [5.748, 9.324, 18.638], [9.123, 4.151, 20.749], [0.374, 5.566, 21.231], [2.338, 9.316, 18.574], [9.156, 1.647, 17.775], [2.124, 1.428, 20.948], [9.134, 9.785, 18.379], [3.873, 9.442, 22.716], [0.719, 1.437, 17.395], [7.37, 4.193, 22.704], [3.91, 1.37, 16.73], [5.8, 5.193, 16.807], [9.125, 2.9, 22.333], [2.123, 9.402, 20.761], [3.871, 4.196, 22.702], [0.375, 10.814, 21.244], [0.808, 2.793, 15.906], [7.228, 2.78, 15.733], [0.184, 5.344, 19.053], [0.818, 8.888, 15.464], [7.966, 6.778, 16.31], [7.376, 5.566, 21.234], [0.374, 7.0, 22.762], [7.3, 10.707, 19.12], [3.875, 1.757, 22.761], [5.621, 4.156, 20.747], [5.622, 9.404, 20.761], [-0.088, 10.18, 16.706], [7.265, 2.915, 18.805], [0.375, 1.756, 22.763], [0.377, 4.195, 22.702], [5.5, 10.63, 17.075], [2.125, 8.147, 22.34], [7.437, 5.422, 19.164], [7.38, 7.0, 22.764], [9.124, 1.423, 20.953], [5.626, 1.429, 20.95], [7.915, 10.058, 16.623], [9.016, 4.683, 17.127], [5.662, 8.428, 15.337], [0.577, 10.511, 19.103], [9.126, 6.678, 20.946], [9.122, 9.4, 20.759], [3.874, 7.001, 22.76], [5.69, 4.265, 18.585], [7.373, 10.814, 21.246], [5.625, 2.904, 22.331], [9.593, 8.367, 14.796], [1.962, 4.197, 18.642], [3.384, 2.765, 15.3], [2.61, 2.409, 17.904], [2.125, 2.905, 22.33], [3.895, 10.458, 19.136], [2.123, 6.68, 20.946], [10.097, 8.058, 18.235], [3.829, 5.081, 19.049], [7.093, 1.524, 17.282], [7.375, 1.755, 22.766], [9.126, 8.146, 22.34], [0.375, 9.442, 22.716], [5.626, 8.149, 22.342], [4.205, 8.035, 18.242], [7.37, 9.44, 22.718], [7.761, 9.019, 10.616], [4.631, 7.77, 12.876], [5.243, 8.71, 10.628], [4.534, 0.613, 14.356], [4.64, 2.53, 13.285], [1.997, 7.995, 17.033], [5.308, 9.432, 13.672], [3.72, 6.856, 16.453], [7.331, 9.193, 13.31], [2.371, 10.554, 16.909], [7.487, 4.758, 15.797], [9.773, 9.466, 12.199]]}, "run_times": ["melt and quench of 2 cells with the learned potential PET-MAD, 64 runs (155 atoms): 1,879 to 5,284 s each on 4 vCPUs (AMD EPYC, Intel Xeon).", "r²SCAN relaxation, 128 runs (155 atoms): 81 to 1,087 s each on 16 vCPUs (AMD EPYC, Intel Xeon).", "HSE06 single point, 4 runs (155 atoms): 502 to 830 s each on 16 vCPUs (AMD EPYC, Intel Xeon)."]}